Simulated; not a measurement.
{"fragment": "MoO2Br", "formula": "MoO2Br", "face": "Mo₃Si(110)", "about": "Part of a network of reactions for the thermal atomic layer deposition of Mo3Si on itself. The slab was cut from the crystal at rev-vdW-DF2's lattice (a = 4.891 Å), and is 6.7 Å thick, with its lowest 44% of atoms held and Si outermost. In rev-vdW-DF2 it had the lowest surface energy of 15 endings of 5 low-index faces that aren't polar, each in its smallest cell, at chemical potentials midway between those of the film's equilibria with its two neighbouring solids. In rev-vdW-DF2's tests of this slab with Cl, CO and an adatom, a finer k-mesh than the energies' moved an energy of adsorption by up to 0.008 eV (0.5%), a wider cell (where the site was the same) by 0.005 eV (0.3%), and more held layers by 0.05 eV (3.1%), where the percentages are of those energies' mean size.", "method": "Plane-wave PAW DFT. rev-vdW-DF2 made the structures and vibrations, from starts that learned potentials proposed, and r²SCAN+rVV10, optB88-vdW and RPBE are single points on those structures. optB88-vdW is close kin to rev-vdW-DF2, so their agreement shows little, and RPBE has no dispersion, so it binds large fragments too weakly. A star marks what is adsorbed. Each fragment is alone in its cell on a clean face, where a film that grows is crowded and rough. Energies are electronic, with no zero-point energy unless they say so. The slab is Mo48Si24, with its lowest 32 atoms held, in a cell of 1.35 nm² by 22.5 Å, with a dipole correction. Its k-mesh is 2×2 shifted for structures and 3×3 shifted for energies, which are extrapolated from a Gaussian smearing of 0.2 eV. Each energy had a search for lower electronic states. rev-vdW-DF2's also tested for a magnet, and the other methods have spin only where it found one. Free molecules and solids were relaxed in rev-vdW-DF2 too, in cells and meshes of their own, and each method has one cutoff for them and the slab. Atoms count as bonded within 1.22 times the sum of their covalent radii plus 0.1 Å, and hollows of different stacking aren't told apart. Wavenumbers are with the slab held still, so by the reduced mass the stretch of a bond to one of its atoms is too low, by up to about half where that atom is much the lighter.", "search": "The learned potential PET-MAD relaxed 112 starts, which were made by docking it at random sites. It then tried 64 changes to the lowest. Another learned potential relaxed 144 more starts. DFT relaxed 6 of the proposed structures.", "known_errors": ["Against 9 binding energies of H, O and small molecules on Ru, Rh and Ir, derived from measurements, the mean absolute error was 0.33 eV (29% of the mean size) in rev-vdW-DF2, 0.49 (43%) in r²SCAN+rVV10, 0.33 (29%) in optB88-vdW and 0.29 (25%) in RPBE. In rev-vdW-DF2, all of them were too strong. RPBE's error is mostly that of NH₃ and two alkanes, which it binds too weakly or not at all. In rev-vdW-DF2, 7 differences between them of over 0.2 eV (0.61 on average) were 25% off, and 100% had the right sign. So rev-vdW-DF2 missed our pass mark (0.2 eV and 25%, with differences under 50% off and 85% right in sign). Trends between faces are barely tested. No measured case had a halogen, a precursor or a large ligand, or was on Mo or a compound.", "In all 26 whole reactions that were checked against tabulated enthalpies (of metal halides, carbonyls and RuO₄), all four methods put the way from the gaseous precursor to the film too far uphill, by a mean 1.6 to 1.9 eV a molecule (47% to 57% of the mean size). Their spread doesn't show this error, and how it's shared among the steps is unknown.", "A random 75 early fragments were searched again, about three times as hard and from another seed. In rev-vdW-DF2 that found a state over 0.1 eV lower (3% of a mean formation energy) in 6 of them, by at most 0.8 eV. The larger ones among them had had about 50 to 65 starts on PET-MAD, where later ones have 112."], "first_starts_that_became_something_else_on_PET-MAD": {"MoO2* + Br*": 4, "MoOBr* + O*": 2}, "adsorption_energy_eV": {"reaction": "MoO2Br(g) → MoO2Br*", "unpaired_electrons_in_the_gas": 1, "rev-vdW-DF2": -4.42, "r²SCAN+rVV10": -4.59, "optB88-vdW": -4.36, "RPBE": -2.86, "range": "1.73 eV, 43% of their mean size (0.23 eV without RPBE)", "signs": "agree"}, "formation_energy_eV": {"reaction": "Mo(solid) + HBr(g) + 2 H2O(g) → MoO2Br* + 2.5 H2(g)", "rev-vdW-DF2": -2.7, "r²SCAN+rVV10": -2.72, "optB88-vdW": -2.96, "RPBE": -1.63, "range": "1.33 eV, 53% of their mean size (0.26 eV without RPBE)", "signs": "agree"}, "desorption": {"about": "Whole, by detailed balance with an ideal gas, assuming that every collision sticks with no barrier, on 15 sites a nm². It may react sooner. The adsorbate's atoms vibrate harmonically on a rigid slab, with imaginary modes and those under 50 cm⁻¹ raised to that, which understates the entropy of what is loosely bound.", "°C": [200, 300, 400], "rev-vdW-DF2_zero_point_change_on_adsorbing_eV": 0.03, "free_energy_of_adsorption_at_10_Pa_eV": {"rev-vdW-DF2": [-2.9, -2.6, -2.3], "r²SCAN+rVV10": [-3.08, -2.77, -2.47], "optB88-vdW": [-2.84, -2.54, -2.23], "RPBE": [-1.34, -1.04, -0.74]}, "log10_rate_constant_per_s": {"rev-vdW-DF2": [-27.2, -19.1, -13.5], "r²SCAN+rVV10": [-29.0, -20.7, -14.8], "optB88-vdW": [-26.5, -18.6, -13.1], "RPBE": [-10.6, -5.4, -1.8], "range": [18.4, 15.3, 13.0], "range_without_RPBE": [2.5, 2.1, 1.7]}}, "in_rev-vdW-DF2": {"bonded": "Mo to 3 Mo and 2 Si; Br to 1 Mo and 1 Si; O to 1 Si; O to 1 Mo and 1 Si", "bonds_to_the_slab_Å": {"Mo1–Si(s)": [2.46, 2.72], "Mo1–Mo(s)": [2.66, 2.82, 3.01], "Br2–Si(s)": [2.88], "Br2–Mo(s)": [3.11], "O3–Si(s)": [1.75], "O4–Si(s)": [1.72], "O4–Mo(s)": [2.22]}, "own_bonds_Å": {"Mo1–Br2": 2.71, "Mo1–O3": 1.88, "Mo1–O4": 2.03}, "bader_charge_e": -1.97, "bader_charges_e": {"Mo1": 1.09, "Br2": -0.48, "O3": -1.25, "O4": -1.33}, "work_function_eV": {"clean": 4.7, "with_it": 5.03}, "d_band_centre_of_the_bonded_atoms_when_clean_eV": -0.34, "largest_move_of_a_slab_atom_Å": 0.2, "wavenumbers_cm-1": "45 61 114 151 176 205 237 302 437 453 554 640", "poses_and_their_eV_above_it_on_the_structures_mesh": [["Mo to 3 Mo and 2 Si; Br to 1 Mo and 1 Si; O to 1 Si; O to 1 Mo and 1 Si", 0.0], ["Mo to 3 Mo and 2 Si; Br to 1 Mo and 1 Si; O to 1 Mo and 1 Si; O to 1 Si", 0.0], ["Mo to 3 Mo and 2 Si; Br to 1 Mo; O to 1 Mo and 1 Si", 0.24], ["Mo to 2 Mo and 1 Si; O to 1 Mo; O to 1 Mo and 1 Si", 0.34], ["Mo to 2 Mo and 2 Si; O to 1 Mo and 1 Si; O to 1 Mo", 0.47], ["Mo to 2 Mo and 1 Si; Br to 1 Mo; O to 1 Mo and 1 Si", 0.64]], "structure_Å": "Mo1 0.00 0.00 1.02; Br2 2.44 0.11 2.18; O3 -1.69 0.56 1.64; O4 0.34 -2.00 1.17; Mo(s) -0.61 0.91 -1.57; Mo(s) 1.42 -0.51 -1.58; Mo(s) -0.98 -1.87 -0.61; Si(s) 1.44 1.72 0.02; Si(s) -2.58 0.18 0.18; Mo(s) 3.83 0.76 -0.52; Si(s) 1.44 -2.74 0.08"}, "run_times": ["a search for a fragment's poses with the learned potential PET-MAD (76 atoms): 468 s on 16 vCPUs (AMD EPYC).", "relaxations with a learned potential, and not DFT (76 atoms): 21 s on one shared H100.", "rev-vdW-DF2 relaxation of a slab, 7 runs (72 to 76 atoms): 31 to 357 s each on 16 vCPUs (AMD EPYC).", "rev-vdW-DF2 single point on a slab, with a search for lower electronic states, 3 runs (72 to 76 atoms): 19 to 340 s each on 16 vCPUs (AMD EPYC).", "r²SCAN+rVV10 single point on a slab, with a search for lower electronic states, 2 runs (72 to 76 atoms): 95 to 183 s each on 16 vCPUs (AMD EPYC).", "optB88-vdW single point on a slab, with a search for lower electronic states, 2 runs (72 to 76 atoms): 30 to 76 s each on 16 vCPUs (AMD EPYC).", "RPBE single point on a slab, with a search for lower electronic states, 2 runs (72 to 76 atoms): 39 to 60 s each on 16 vCPUs (AMD EPYC).", "rev-vdW-DF2 force constants of an adsorbate by finite differences in the DFT code (76 atoms): 417 s on 16 vCPUs (AMD EPYC)."]}